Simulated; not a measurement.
{"formula": "Hf2CoZn", "space_group": "P4/mmm", "property": "altermagnetism and spin splitting", "method": {"name": "r²SCAN", "program": "dft", "known_error": "Its classing of a given order agreed with a second analysis for all 137 antiferromagnets in our tests, so it is as sure as the calculated order and structure."}, "notes": ["The values leave out spin–orbit coupling.", "The remaining notes are on the crystal's structure and ground state.", "r²SCAN puts the magnetic metals Cr, Fe and Co too low in energy beside many of their compounds, so one that has been made can seem unstable, most of all where that element is among its competing phases.", "r²SCAN can give a metal moments that are too large, or that the real one lacks, and can choose the wrong order."], "values": {"is_altermagnet": false, "largest_spin_moment_within_a_sphere_μB": 1.55}, "structure": {"cell": {"a": 3.21, "c": 6.54}, "sites": [["Hf", "2g", 0, 0, 0.2391], ["Co", "1c", 0.5, 0.5, 0], ["Zn", "1d", 0.5, 0.5, 0.5]], "relaxed_in": "r²SCAN", "starting_structure": "a calculated one from the Alexandria database"}, "ground_state": {"method": "r²SCAN", "program": "dft", "energy_above_hull_meV_per_atom": 29, "magnetic_order": "antiferromagnetic"}, "notes_on_the_results": {"notes": ["In the calculated order, spins are parallel out to 6.42 Å, and opposed in all of the Co–Co pairs at 6.54 Å and in none at 7.18 Å. The real crystal's pattern can be another.", "It isn't an altermagnet, since a translation takes one spin's atoms to the other's, which makes the two spins' bands the same at every k-point. None of the orders that were searched is one."]}}